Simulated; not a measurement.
{"formula": "Al2Po3", "space_group": "Imm2", "property": "effective masses", "method": {"name": "r²SCAN+rVV10 without spin–orbit coupling or phonons, as the bare bands' conductivity masses, averaged over each edge's carriers at 300 K", "program": "The DFT code and BoltzTraP2 26.3.1"}, "notes": ["A carrier's mass is the harmonic mean over directions.", "The distance to the next band is the least at one k-point, among the states within 0.1 eV of the edge.", "Spin–orbit coupling on its heavy atoms can change the masses markedly.", "Coordinates of k are in the reciprocal axes of the conventional cell.", "The remaining notes are on the crystal's structure and ground state.", "Nearly all the compounds of Po from which the hull is built are copies of like elements' compounds, so a missing competing phase is likelier than usual.", "The ground state's two gaps alone don't show whether spin–orbit coupling has inverted the bands.", "Without spin–orbit coupling, the gap in r²SCAN+rVV10 of a compound of Pb, Bi or Po can be far wider than the real one, as it is in PbTe and Bi₂Te₃.", "With spin–orbit coupling a gap in r²SCAN+rVV10 is usually too narrow, unless the bands are inverted, so it needn't be nearer the real one than the gap without."], "caution": "Some of these results are doubtful; see the notes after them.", "values": {"electron_mass_mₑ": 0.095, "electron_masses_by_direction_mₑ": {"along a": 0.072, "along c": 0.1, "along b": 0.13}, "electron_density_of_states_mass_mₑ": 0.091, "effective_density_of_conduction_states_at_300_K_per_cm3": 6.9e+17, "conduction_bottom_at": "Γ", "distance_to_the_next_conduction_band_eV": 1.06, "hole_mass_mₑ": 0.52, "hole_masses_by_direction_mₑ": {"along a": 0.22, "along c": 1.2, "along b": 2.8}, "hole_density_of_states_mass_mₑ": 0.89, "effective_density_of_valence_states_at_300_K_per_cm3": 2.1e+19, "valence_top_at": "zone-boundary point k = (0, 1, 0)", "distance_to_the_next_valence_band_eV": 1.12}, "structure": {"cell": {"a": 4.293, "b": 12.948, "c": 6.23}, "sites": [["Al", "4d", 0, 0.1613, 0], ["Po", "2a", 0, 0, 0.2631], ["Po", "4d", 0, 0.3463, 0.2176]], "relaxed_in": "r²SCAN+rVV10", "starting_structure": "a guess, made by putting other elements into another crystal's structure, with its cell estimated from like compounds, by learned potentials and a fit to DFT's volumes"}, "ground_state": {"method": "r²SCAN+rVV10", "program": "dft", "energy_above_hull_meV_per_atom": 19, "magnetic_order": "none"}, "notes_on_the_results": {"notes": ["Spin–orbit coupling may invert these bands, which would make these masses false.", "The remaining notes are on the crystal's structure and ground state.", "The crystal lies 19 meV per atom above another structure of this formula, one built by analogy with a form of Al₂Te₃, in space group P2_1/c."], "on_the_method": {"known_error": "Spin–orbit coupling takes much of this crystal's gap, so these masses can be far off, which our tests don't cover."}}, "run_times": {"this_property": ["r²SCAN+rVV10 single point with band energies (5 atoms, 135 k-points, bands at 65 k-points): 42 s on 4 vCPUs (Intel Xeon).", "r²SCAN+rVV10 single point with band energies, 5 runs (5 atoms, 135 k-points): from 11 s (bands at 181 k-points) to 27 s (bands at 320 k-points) on 16 vCPUs, summing to 88 s.", "BoltzTraP2, band interpolation and Boltzmann transport (5 atoms, 2 bands, 723 irreducible k-points): 23 s on 4 vCPUs (Intel Xeon).", "Together these used 28 vCPU-minutes."]}}